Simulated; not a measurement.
{"formula": "Sc4C2P", "space_group": "Cmcm", "property": "electric field gradients and quadrupole couplings", "method": {"name": "r²SCAN", "program": "dft", "known_error": "In our tests on 74 crystals, none a known magnet or with a U, 83 quadrupole couplings lay typically 10% from the measured ones, but small ones can be far off, and in four salts with nearly degenerate d orbitals Fe's Mössbauer splittings were mostly 1.6 to 3 times too large."}, "notes": ["The gradients are for atoms at rest. Vzz is the tensor's principal value of largest size. A coupling is the size of eQVzz/h, for the isotope's tabulated quadrupole moment Q (Stone, IAEA, INDC(NDS)-0833, 2021). A site's number counts its element's sites in the structure's order.", "The gradients are those of the magnetic state, whose order, uneven filling of the orbitals or slight distortion can give a site a gradient or an asymmetry that the structure's symmetry forbids. Where it makes a site's atoms differ, the largest is given. An NQR line leaves out the hyperfine field of that order, which would split it.", "The remaining notes are on the crystal's structure and ground state.", "r²SCAN can give a metal moments that are too large, or that the real one lacks, and can choose the wrong order."], "caution": "Some of these results are doubtful; see the notes after them.", "values": {"sites": {"Sc1": {"Vzz_1e21_V_per_m2": 9.58, "asymmetry": 0.02, "Vzz_axis": "at 90° to its shortest bond (to C)", "isotope": "45Sc", "quadrupole_coupling_size_MHz": 51.0, "highest_NQR_line_MHz": 10.9}, "Sc2": {"Vzz_1e21_V_per_m2": -5.67, "asymmetry": 0.22, "Vzz_axis": "along c", "isotope": "45Sc", "quadrupole_coupling_size_MHz": 30.1, "highest_NQR_line_MHz": 6.43}, "Sc3": {"Vzz_1e21_V_per_m2": -0.72, "asymmetry": 0.8, "Vzz_axis": "along a", "isotope": "45Sc", "quadrupole_coupling_size_MHz": 3.83, "highest_NQR_line_MHz": 0.764}, "C": {"Vzz_1e21_V_per_m2": 0.38, "asymmetry": 0.86}, "P": {"Vzz_1e21_V_per_m2": -3.25, "asymmetry": 0.35}}}, "structure": {"cell": {"a": 3.46, "b": 11.111, "c": 11.426}, "sites": [["Sc", "4a", 0, 0, 0], ["Sc", "4c", 0, 0.4368, 0.25], ["Sc", "8f", 0, 0.264, 0.6082], ["C", "8f", 0, 0.3659, 0.0605], ["P", "4c", 0, 0.1119, 0.25]], "relaxed_in": "r²SCAN", "starting_structure": "a calculated one from the Open Quantum Materials Database"}, "ground_state": {"method": "r²SCAN", "program": "dft", "energy_above_hull_meV_per_atom": 0, "magnetic_order": "antiferromagnetic", "kind_of_order_is_decided_in_this_method": false}, "notes_on_the_results": {"notes": ["At C and P, a coarser mesh of k-points may change the gradient by up to a quarter, or by 0.04 × 10²¹ V/m² where it is small.", "Where the asymmetry is near 1, Vzz's sign and axis say little.", "The remaining notes are on the crystal's structure and ground state.", "The magnetic order is undecided, since the lowest states are too close to rank with confidence."]}, "run_times": {"this_property": ["r²SCAN single point with electric field gradients, 2 runs (14 atoms, spin-polarised): 55 s (450 k-points) and 1.7 min (864 k-points) on 16 vCPUs (AMD EPYC)."]}}